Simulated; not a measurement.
{"material": "amorphous SiO₂/largely crystalline HfO₂ with an oxide layer of 75% Sr and 25% Y", "family": "dipole layers between amorphous silica and largely crystalline hafnia", "design": {"dopant": "Y", "codopant": "Sr", "share": 75}, "added_cations_1e14_per_cm2": {"Sr": 5.44, "Y": 1.81}, "method": "Learned potentials made this structure. NEP89 quenched the two films, and PET-MAD relaxed them, and then, with every mass set to 25 u, melted the middle of the stack at 5000 K, held it at 3200 K for 4.5 ps, cooled it to 1400 K in 9 ps and then to 100 K, and relaxed it. r²SCAN at 500 eV (PAW, Γ point, dipole correction) then relaxed it for up to 12 steps, towards 0.12 eV/Å. Atoms tagged 0 stayed where the potentials put them, and those tagged 2 moved as one body. The undoped stacks' and crystalline oxides' values were calculated beforehand in the DFT code, with the same PAW files. A threshold shift is the vacuum step of a blank, which is the same stack with a layer of HfO₂, less this stack's.", "check_against_measurements": "This method missed its check: for six elements, differences between mean shifts were 0.32 V off, where 0.25 was allowed and predicting no change gives 0.44. That supports a large change's direction, and not its size. The other quantities are unchecked. Measured with Sr alone, in other stacks: the most negative of five caps of unknown dose (Kirsch et al., Applied Physics Letters, 2008), whose shifts were 0.25 to 0.6 V in size (Sivasubramani et al., VLSI Symposium 2007). Measured with Y alone, in other stacks: −0.14 V for 0.1 nm of its oxide, and −0.22 V for 0.7 nm (Zheng et al., IEEE Transactions on Electron Devices, 2022).", "limits": "There is no silicon channel, gate metal or fixed charge, and the layer was put at the interface by hand. The potentials have no explicit long-range electrostatics. PET-MAD's energies favour large dipoles more than r²SCAN's do, so it probably exaggerates differences between layers. The slab's free faces can set its gap. The melt's height is fixed by an assumed volume for each oxide, which the added thickness mostly repeats.", "note": "This is one small glass. Its step scatters from glass to glass by 0.6 to 1.2 V, depending on the layer, so only the mean of many is a prediction. A state's shares are as the DFT code divides it among the atoms, and another division would give other shares.", "zero_of_the_shifts": "The blank only adds HfO₂ to HfO₂, which should shift nothing, yet its vacuum step lies 0.26 ± 0.05 V from that of the stack with no layer, for an unknown cause. So the zero of these shifts is unsure by about that much, and those from the blank were mostly more negative than the measured ones.", "threshold_shift_of_all_cells_V": {"mean": -1.021, "standard_error": 0.069, "cells": 126, "mean_from_the_stack_with_no_layer": -0.76}, "r2SCAN": {"vacuum_step_hafnia_less_silica_eV": -2.336, "slab_gap_eV": 2.721, "highest_filled_state_shares": {"O": 0.94, "Si": 0.05, "Hf": 0.0, "Sr": 0.01, "Y": 0.0}, "lowest_empty_state_shares": {"O": 0.39, "Si": 0.0, "Hf": 0.61, "Sr": 0.0, "Y": 0.0}, "threshold_shift_V": 0.44, "largest_force_left_eV_per_angstrom": 0.076, "dopants": {"Sr": {"effective_coordination_number": 4.82, "oxygen_bond_angstrom": 2.517, "share_of_its_oxygens_on_Si": 0.64, "share_of_its_oxygens_on_Hf": 0.46}, "Y": {"effective_coordination_number": 4.9, "oxygen_bond_angstrom": 2.225, "share_of_its_oxygens_on_Si": 0.9, "share_of_its_oxygens_on_Hf": 0.2}}, "Si_O_Si_bridges": 40, "oxygens_on_one_Si": 17, "O_O_bonds": 0}, "structure_from_the_learned_potentials": {"cell_angstrom": [10.5, 10.5, 29.0], "elements": "O O O O Si Si O Si Si Si Si O O Si O O O O Si O O O Si O O O Si Si O Si Si Si Si O O O O Si O O O Si O Si O O O O Si O O O O O O Si Si O Si O O O O O Si O O O O Si O O Hf O O O O O O O O O O O O O O Hf O Hf O Hf O O Hf O O O O O Hf Hf O Hf O O O O O Hf O Hf Hf Hf O Hf O Hf O Hf O O O O O O Hf Hf Hf O Hf O O O Hf Hf Hf O O O O Hf Hf O O Sr Sr O O Y O Sr Y Sr O O O O Sr Sr O", "tags": "11100110101111110100100100100100010101110111101110000011010011101010010111211112112221122211221212112121222222211222121212121112221211212112111211111111111111111", "positions_angstrom": [[1.412, 4.5, 11.045], [9.269, 5.588, 12.082], [0.819, 6.872, 9.824], [1.158, 9.436, 7.18], [10.282, 9.322, 7.986], [6.287, 6.157, 12.572], [1.287, 2.094, 12.654], [3.871, 9.848, 6.494], [0.822, 6.16, 14.737], [7.702, 5.45, 6.446], [4.156, 0.047, 9.341], [2.27, 6.606, 13.999], [0.656, 0.495, 14.672], [4.139, 8.344, 16.884], [7.524, 7.134, 13.191], [6.706, 1.407, 11.24], [6.388, 6.367, 6.247], [0.324, 10.194, 12.068], [8.786, 3.986, 8.839], [4.925, 8.612, 6.324], [10.264, 4.482, 9.122], [4.45, 1.598, 8.816], [5.206, 7.167, 7.008], [7.832, 9.565, 11.133], [5.641, 7.363, 8.572], [8.546, 9.056, 5.406], [3.83, 6.33, 14.421], [4.771, 2.083, 7.303], [7.656, 3.997, 5.712], [1.051, 5.353, 9.677], [1.164, 9.407, 5.568], [3.706, 4.853, 7.903], [9.131, 0.048, 5.81], [4.768, 4.952, 9.16], [3.899, 6.18, 6.967], [8.17, 3.374, 10.215], [9.299, 10.493, 7.439], [8.226, 2.031, 11.129], [5.65, 9.991, 9.663], [4.001, 4.822, 15.024], [9.624, 7.906, 7.526], [9.533, 9.77, 11.039], [10.047, 7.06, 14.171], [6.409, 10.268, 11.051], [3.166, 0.167, 10.565], [0.422, 7.996, 5.16], [2.716, 10.404, 13.17], [3.813, 7.14, 10.496], [5.066, 6.482, 9.841], [3.931, 3.467, 7.071], [6.352, 2.299, 7.17], [4.395, 0.877, 6.26], [0.125, 0.099, 5.103], [2.744, 9.601, 5.31], [5.317, 9.976, 12.229], [1.142, 0.542, 13.153], [9.46, 7.758, 5.89], [9.653, 8.211, 11.792], [7.792, 2.586, 6.517], [8.871, 6.288, 5.67], [9.303, 0.972, 10.647], [8.458, 2.528, 12.675], [6.406, 4.664, 13.116], [8.246, 1.367, 5.527], [4.192, 0.511, 12.851], [8.867, 2.793, 7.728], [0.561, 4.595, 14.394], [2.251, 5.004, 8.602], [7.91, 5.144, 8.052], [9.151, 7.021, 12.712], [3.472, 9.816, 8.082], [10.33, 9.439, 9.604], [2.111, 2.644, 18.243], [8.265, 9.584, 20.256], [1.48, 9.514, 23.894], [8.719, 4.329, 18.105], [8.068, 7.741, 18.208], [6.772, 10.025, 16.364], [5.595, 0.842, 18.325], [6.722, 6.016, 23.897], [5.949, 3.979, 18.536], [4.268, 2.079, 12.382], [1.794, 7.764, 22.078], [9.538, 9.519, 23.845], [9.534, 6.023, 23.852], [3.456, 4.612, 17.962], [5.631, 9.486, 19.979], [5.575, 0.766, 23.466], [4.325, 4.273, 21.884], [8.167, 6.019, 22.375], [5.715, 6.211, 19.774], [1.851, 6.081, 18.175], [4.325, 0.766, 21.879], [7.05, 4.268, 22.081], [5.168, 4.083, 16.603], [7.049, 0.767, 22.081], [3.14, 6.078, 20.152], [4.281, 6.026, 23.842], [8.547, 5.92, 20.2], [4.909, 6.735, 13.29], [5.579, 4.268, 23.469], [4.172, 0.581, 19.762], [7.049, 7.768, 22.084], [4.469, 4.514, 19.792], [1.798, 0.766, 22.077], [9.577, 0.767, 21.891], [9.536, 2.517, 23.846], [6.724, 9.518, 23.897], [1.795, 4.27, 22.072], [2.913, 9.515, 22.361], [4.282, 9.518, 23.834], [7.002, 9.771, 18.436], [9.642, 0.719, 19.764], [0.332, 0.766, 23.472], [9.576, 4.27, 21.892], [5.574, 7.767, 23.47], [0.481, 2.192, 19.575], [0.333, 4.266, 23.473], [3.071, 7.803, 17.999], [0.33, 7.764, 23.476], [3.528, 2.638, 20.096], [1.479, 6.012, 23.895], [0.529, 6.814, 19.34], [1.479, 2.519, 23.888], [4.951, 0.807, 14.301], [0.072, 9.54, 19.086], [5.227, 0.846, 16.272], [2.915, 6.017, 22.364], [8.165, 9.518, 22.373], [4.282, 2.518, 23.833], [9.771, 4.027, 19.776], [6.723, 2.517, 23.893], [3.127, 9.402, 20.302], [2.664, 0.74, 18.506], [8.167, 2.517, 22.372], [9.504, 7.925, 19.721], [2.914, 2.519, 22.359], [1.003, 4.364, 18.72], [8.513, 2.52, 20.293], [9.577, 7.764, 21.891], [1.09, 6.404, 16.329], [7.273, 5.704, 18.489], [4.424, 7.873, 19.78], [4.324, 7.766, 21.881], [8.509, 0.677, 18.122], [2.262, 2.826, 14.809], [1.974, 8.386, 11.082], [3.782, 9.822, 16.388], [6.37, 2.657, 15.711], [10.359, 3.857, 12.411], [3.868, 2.418, 16.678], [8.97, 2.45, 16.518], [6.258, 2.63, 13.351], [7.116, 7.738, 15.568], [6.252, 6.279, 10.973], [0.928, 2.223, 16.775], [6.518, 5.647, 16.602], [4.273, 7.355, 15.628], [1.265, 10.113, 16.874], [2.835, 2.663, 10.566], [5.476, 8.229, 17.799]]}, "structure_after_r2SCAN": {"cell_angstrom": [10.5, 10.5, 29.0], "elements": "O O O O Si Si O Si Si Si Si O O Si O O O O Si O O O Si O O O Si Si O Si Si Si Si O O O O Si O O O Si O Si O O O O Si O O O O O O Si Si O Si O O O O O Si O O O O Si O O Hf O O O O O O O O O O O O O O Hf O Hf O Hf O O Hf O O O O O Hf Hf O Hf O O O O O Hf O Hf Hf Hf O Hf O Hf O Hf O O O O O O Hf Hf Hf O Hf O O O Hf Hf Hf O O O O Hf Hf O O Sr Sr O O Y O Sr Y Sr O O O O Sr Sr O", "tags": "11100110101111110100100100100100010101110111101110000011010011101010010111211112112221122211221212112121222222211222121212121112221211212112111211111111111111111", "positions_angstrom": [[1.458, 4.656, 11.046], [9.215, 5.705, 12.078], [0.8, 6.948, 9.688], [1.158, 9.436, 7.18], [10.282, 9.322, 7.986], [6.295, 6.364, 12.567], [1.271, 2.24, 12.588], [3.871, 9.848, 6.494], [0.87, 6.38, 14.613], [7.702, 5.45, 6.446], [4.149, 0.053, 9.346], [2.282, 6.937, 13.881], [0.65, 0.736, 14.676], [4.088, 8.779, 16.824], [7.546, 7.337, 13.14], [6.688, 1.502, 11.216], [6.388, 6.367, 6.247], [0.31, 10.297, 12.12], [8.786, 3.986, 8.839], [4.925, 8.612, 6.324], [10.267, 4.463, 9.196], [4.45, 1.598, 8.816], [5.206, 7.167, 7.008], [7.838, 9.69, 11.228], [5.641, 7.363, 8.572], [8.546, 9.056, 5.406], [3.828, 6.707, 14.372], [4.771, 2.083, 7.303], [7.656, 3.997, 5.712], [1.053, 5.426, 9.644], [1.164, 9.407, 5.568], [3.706, 4.853, 7.903], [9.131, 0.048, 5.81], [4.761, 4.965, 9.168], [3.899, 6.18, 6.967], [8.136, 3.433, 10.214], [9.299, 10.493, 7.439], [8.212, 2.101, 11.134], [5.637, 10.004, 9.724], [3.986, 5.218, 15.007], [9.624, 7.906, 7.526], [9.551, 9.875, 11.039], [10.066, 7.248, 14.102], [6.4, 10.362, 11.093], [3.149, 0.2, 10.563], [0.422, 7.996, 5.16], [2.723, 10.616, 13.195], [3.775, 7.135, 10.498], [5.042, 6.506, 9.838], [3.931, 3.467, 7.071], [6.352, 2.299, 7.17], [4.395, 0.877, 6.26], [0.125, 0.099, 5.103], [2.744, 9.601, 5.31], [5.321, 10.137, 12.307], [1.136, 0.708, 13.154], [9.46, 7.758, 5.89], [9.686, 8.295, 11.708], [7.792, 2.586, 6.517], [8.871, 6.288, 5.67], [9.312, 1.071, 10.653], [8.429, 2.65, 12.664], [6.367, 4.899, 13.184], [8.246, 1.367, 5.527], [4.187, 0.714, 12.842], [8.867, 2.793, 7.728], [0.651, 4.824, 14.22], [2.251, 5.004, 8.602], [7.91, 5.144, 8.052], [9.158, 7.157, 12.67], [3.472, 9.816, 8.082], [10.337, 9.533, 9.599], [2.123, 3.114, 18.153], [8.233, 10.054, 20.215], [1.495, 9.995, 23.85], [8.759, 4.82, 18.041], [8.036, 8.218, 18.177], [6.744, 10.431, 16.317], [5.587, 1.283, 18.286], [6.737, 6.497, 23.852], [5.968, 4.443, 18.492], [4.262, 2.249, 12.274], [1.809, 8.244, 22.033], [9.552, 10.0, 23.8], [9.549, 6.504, 23.807], [3.491, 5.066, 17.895], [5.62, 9.926, 19.928], [5.59, 1.247, 23.421], [4.34, 4.754, 21.84], [8.182, 6.5, 22.33], [5.712, 6.681, 19.719], [1.859, 6.494, 18.075], [4.339, 1.247, 21.835], [7.065, 4.749, 22.037], [5.19, 4.503, 16.545], [7.064, 1.248, 22.036], [3.137, 6.556, 20.103], [4.295, 6.507, 23.798], [8.549, 6.388, 20.158], [4.978, 7.068, 13.296], [5.593, 4.748, 23.424], [4.167, 1.051, 19.713], [7.063, 8.249, 22.039], [4.472, 4.987, 19.731], [1.812, 1.247, 22.033], [9.592, 1.248, 21.846], [9.551, 2.998, 23.801], [6.738, 9.999, 23.852], [1.81, 4.751, 22.027], [2.927, 9.996, 22.316], [4.296, 10.0, 23.79], [6.987, 10.197, 18.378], [9.575, 1.195, 19.707], [0.347, 1.246, 23.428], [9.591, 4.751, 21.848], [5.589, 8.248, 23.425], [0.396, 2.632, 19.374], [0.348, 4.747, 23.428], [3.004, 8.254, 17.93], [0.345, 8.246, 23.431], [3.539, 3.106, 20.058], [1.494, 6.493, 23.851], [0.45, 7.326, 19.059], [1.494, 3.0, 23.844], [4.925, 1.14, 14.28], [0.044, 10.026, 19.084], [5.227, 1.271, 16.247], [2.93, 6.498, 22.319], [8.18, 9.999, 22.329], [4.297, 2.999, 23.789], [9.772, 4.496, 19.718], [6.738, 2.998, 23.848], [3.121, 9.872, 20.254], [2.653, 1.222, 18.476], [8.182, 2.998, 22.327], [9.481, 8.396, 19.672], [2.929, 3.0, 22.314], [1.117, 4.829, 18.876], [8.492, 3.007, 20.258], [9.592, 8.245, 21.846], [1.142, 6.587, 16.208], [7.271, 6.174, 18.428], [4.4, 8.333, 19.721], [4.339, 8.247, 21.837], [8.467, 1.129, 18.053], [2.346, 3.108, 14.665], [1.936, 8.426, 11.039], [3.749, 10.268, 16.364], [6.357, 3.035, 15.663], [10.35, 3.992, 12.297], [3.875, 2.852, 16.645], [8.989, 2.912, 16.452], [6.243, 2.854, 13.276], [6.968, 8.184, 15.399], [6.24, 6.375, 10.968], [0.972, 2.746, 16.657], [6.511, 6.1, 16.544], [4.205, 7.793, 15.556], [1.25, 10.531, 16.907], [2.779, 2.724, 10.466], [5.42, 8.652, 17.743]]}, "run_times": ["melt and quench of 2 cells with the learned potential PET-MAD, 64 runs (161 atoms): 2,506 to 7,075 s each on 4 vCPUs (AMD EPYC, Intel Xeon).", "r²SCAN relaxation, 128 runs (161 atoms): 135 to 1,122 s each on 16 vCPUs (AMD EPYC, Intel Xeon).", "HSE06 single point, 4 runs (161 atoms): 545 to 1,214 s each on 16 vCPUs (AMD EPYC, Intel Xeon)."]}